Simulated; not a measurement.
{"formula": "Cu2SnS3", "space_group": "Cc", "property": "optical response and colour of a metal", "method": {"name": "r²SCAN", "program": "dft", "known_error": "In our tests on 21 metals, its reflectance near 633 nm missed the measured one by 4 percentage points in the median, but by 19 to 28 in copper, TiN and AuAl₂, and in an earlier test by 38 in VN."}, "notes": ["The spectrum is that of independent particles, without local fields or spin–orbit coupling. The free electrons' damping isn't calculated, but taken as 0.1 eV. The transitions between bands are smeared by 0.1 eV, and their lifetimes, which would smooth peaks and dips, are left out.", "A reflectance is a flat surface's at normal incidence, and the colour is that of its mirror reflection in daylight. They and ε are means over polarisations. The film is free-standing and has that mean ε, and the sunlight is AM1.5G. The sphere is far smaller than the wavelength, and a value for a range is a mean over photon energy. The dip is the lowest clear local minimum from 390 to 750 nm, and its place is only rough.", "r²SCAN puts the filled d bands of Cu too high, so any transitions from them begin too low, in a true metal by some tenths of an eV.", "The remaining notes are on the crystal's structure and ground state.", "r²SCAN puts Cu's and Ag's filled d levels too high, so such a compound's gap is typically 0.6 to 1.1 eV too narrow, and can close."], "caution": "Some of these results are doubtful; see the notes after them.", "values": {"unscreened_plasma_energy_of_free_electrons_eV": null, "polarisation_of_plasmon_and_onset": "none, as they are those of the mean ε", "lowest_plasmon_eV": null, "interband_onset_eV": null, "reflectance_percent": {"450 nm": 27, "550 nm": 24, "633 nm": 28, "650 nm": 28}, "permittivity_at_633_nm": {"ε1": 6.2, "ε2": 6.1}, "dip_in_reflectance": {"wavelength_nm": 530, "reflectance_percent": 23}, "interband_ε2": {"0.5 eV": 5.1, "0.75 eV": 6.2, "1 eV": 6.8, "1.25 eV": 7.6, "1.5 eV": 7.2, "2 eV": 5.9, "3 eV": 5.6, "5 eV": 7.7}, "colour_CIELAB": {"L*": 57, "a*": 6, "b*": -2, "C*": 6}, "sunlight_absorbed_by_an_opaque_piece_percent": 70, "daylight_through_a_10_nm_film_percent": 60, "width_of_hyperbolic_range_eV": 0.0, "absorption_of_a_small_sphere_in_water_um2_per_um3": {"400 to 700 nm": 9.6, "700 to 1350 nm": 5.1}, "mean_interband_ε2_from_800_to_2500_nm": 6.7}, "structure": {"cell": {"a": 6.642, "b": 11.503, "c": 6.664, "beta": 109.65}, "sites": [["Cu", "4a", 0, 0.0816, 0], ["Cu", "4a", 0.0091, 0.2478, 0.4991], ["Sn", "4a", 0.0205, 0.4071, 0.0164], ["S", "4a", 0.3707, 0.0904, 0.1166], ["S", "4a", 0.3752, 0.2608, 0.6348], ["S", "4a", 0.4056, 0.4154, 0.135]], "relaxed_in": "r²SCAN", "starting_structure": "a measured one from the Crystallography Open Database"}, "ground_state": {"method": "r²SCAN", "program": "dft", "energy_above_hull_meV_per_atom": 19, "magnetic_order": "none"}, "notes_on_the_results": {"notes": ["A gap has been measured in this crystal, though the bands that are used here have none. So it may really be no metal, and the results hold only for the calculated state.", "In this method it is a semimetal, whose few free carriers depend on how the Fermi level is smeared. Their plasma energy comes out under 0.1 eV, which is too rough to count as a value, and the plasmon gets none either.", "Up to 8 eV, the mean ε₂ of the transitions between bands has local peaks of 7.6 at 1.3 eV, 7.8 at 5.1 eV and 8.3 at 7.1 eV. It is already over 1 at 0.3 eV, the lowest energy that is looked at, so no onset is given.", "At 633 nm, depending on the polarisation, the reflectance runs from 27 to 29%, a contrast of 3 points by the unrounded values.", "Between 0.5 and 5 eV, a small sphere of it in water absorbs with its most prominent peak at 2.16 eV, where its cross-section for each volume is 11 μm² per μm³ and ε is 5.2 + 4.7i for the polarisation that absorbs most. By 5 eV that cross-section has risen further, to 33. The sphere's plasmon needs ε₁ near −3.5 and a small ε₂.", "From 7.19 eV to 7.45 eV, ε₁ is negative for one polarisation and positive for another, and that is the widest of several such stretches. But to count as hyperbolic it has to be larger in size than ε₂ in both, and no such range is 0.05 eV wide. Within that stretch it comes nearest at 7.31 eV, where ε is −0.76 + 8.0i along c and 0.75 + 8.3i along b."]}, "run_times": {"this_property": ["r²SCAN single point with independent-particle optics (12 atoms, 256 k-points, 69 empty bands): 13 min on 16 vCPUs (AMD EPYC)."]}}